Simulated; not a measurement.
{"formula": "Rb6HCl5", "space_group": "C2/m", "property": "band gap", "method": {"name": "HSE06, without phonons or spin–orbit coupling, but for the values that name the coupling", "program": "dft"}, "notes": ["HSE06's band edges were sought on its k-mesh, at points where the ground state's bands lie at or near their edges, and where its own levels pointed to a narrower gap. So a place that symmetry doesn't fix is usually taken from those bands, and is only rough.", "Coordinates of k are in the reciprocal axes of the conventional cell."], "values": {"band_gap_eV": 4.74, "gap_type": "indirect", "valence_top_at": "near k = (0.41, 1, −0.17)", "conduction_bottom_at": "Γ", "least_direct_gap_eV": 4.85, "least_direct_gap_at": "Γ", "band_gap_with_spin_orbit_eV": 4.75}, "structure": {"cell": {"a": 7.934, "b": 13.735, "c": 7.928, "beta": 109.52}, "sites": [["Rb", "4i", 0.2392, 0, 0.7563], ["Rb", "8j", 0.2414, 0.1606, 0.2429], ["H", "2a", 0, 0, 0], ["Cl", "2d", 0, 0.5, 0.5], ["Cl", "4g", 0, 0.334, 0], ["Cl", "4h", 0, 0.1704, 0.5]], "relaxed_in": "r²SCAN+rVV10", "starting_structure": "a calculated one from the Alexandria database"}, "ground_state": {"method": "r²SCAN+rVV10", "program": "dft", "energy_above_hull_meV_per_atom": 11, "band_gap_eV": 4.08, "magnetic_order": "none"}, "notes_on_the_results": {"notes": ["The gap with spin–orbit coupling is HSE06's, plus the 0.01 eV that the coupling adds to the gap in r²SCAN on this structure."], "on_the_method": {"known_error": "In our tests on ten ionic halides to which it gave 4 to 6 eV, HSE06 was 1.1 to 2.6 eV narrower than the measured band gap."}}, "run_times": {"this_property": ["HSE06 single point with band energies (12 atoms, 18 k-points, bands at 6 k-points): 22 s on 16 vCPUs (Intel Xeon).", "r²SCAN single point, 2 runs (12 atoms): 9 s (3×3×3 k-mesh) and 18 s (96 k-points) on 4 vCPUs (Intel Xeon).", "r²SCAN single point with band energies, 2 runs (12 atoms, 3×3×3 k-mesh): 11 s (bands at 81 k-points) and 12 s (bands at 43 k-points) on 16 vCPUs (Intel Xeon).", "r²SCAN+SOC single point with band energies (12 atoms, 3×3×3 k-mesh, with a search for the band edges over many further k-points): 17 s on 16 vCPUs (Intel Xeon).", "Together these used 18 vCPU-minutes.", "Of these, the runs added for a study of the band edges with spin–orbit coupling (methods run: r²SCAN, r²SCAN+SOC) used 12 vCPU-minutes.", "A calculation may also rest on runs that weren't added for it."]}}